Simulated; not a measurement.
{"formula": "LaRuIrB2", "space_group": "I-4m2", "property": "Mössbauer parameters", "of": {"nucleus": "193Ir"}, "method": {"name": "r²SCAN", "program": "dft", "known_error": "These runs use's own PAW data, which differ from the ground state's."}, "notes": ["Spin–orbit coupling is left out, which can move the gradients at and beside Ir. In our tests it moved some heavy elements' by next to nothing, and Bi's in Bi₂Se₃ by over half."], "values": {"sites": {"Ir": {"isomer_shift_mm_per_s": 0.68, "quadrupole_splitting_mm_per_s": 6.48, "Vzz_1e21_V_per_m2": 42.0, "asymmetry": 0, "Vzz_axis": "along c"}}}, "structure": {"cell": {"a": 3.949, "c": 10.14}, "sites": [["La", "2a", 0, 0, 0], ["Ru", "2c", 0, 0.5, 0.25], ["Ir", "2d", 0, 0.5, 0.75], ["B", "4e", 0, 0, 0.3264]], "relaxed_in": "r²SCAN", "starting_structure": "a calculated one from the Alexandria database"}, "ground_state": {"method": "r²SCAN", "program": "dft", "energy_above_hull_meV_per_atom": 36, "magnetic_order": "none"}, "notes_on_the_results": {"notes": ["The parameters are for atoms at rest. Velocities are for the γ ray of 73 keV. The splitting has the sign of eQVzz, for the ground level's tabulated quadrupole moment Q of +751 mb (Stone, IAEA, INDC(NDS)-0833, 2021).", "By Löwdin's projections in the DFT code, Ir's d orbitals hold 7.81 electrons, and dxy + dx²−y² − (dxz + dyz)/2 − dz² is −0.29, with z along the axis of Vzz. These counts move charge from anions to cations, so they compare only between sites with like neighbours, and to about 0.03 electron. A positive imbalance makes Vzz more positive, but uneven p orbitals, which aren't counted, often outweigh it.", "The isomer shift is against Ir metal, from the density at the nucleus by a straight line that is fitted to the measured shifts of 7 sites. So few sites make the known error itself unsure, and five of them are complex ions, which we calculated in salts of our own choice."]}, "run_times": {"this_property": ["r²SCAN single point with electric field gradients (5 atoms, 5,400 k-points): 89 s on 4 vCPUs (Intel Xeon).", "r²SCAN single point with electric field gradients on a coarser k-mesh as a check (5 atoms, 2,304 k-points): 56 s on 4 vCPUs (Intel Xeon).", "r²SCAN single point (5 atoms, 1,125 k-points): 15 s on 4 vCPUs (AMD EPYC).", "Together these used 11 vCPU-minutes."]}}